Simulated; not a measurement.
{"formula": "MgZrIrIn", "space_group": "F-43m", "property": "large polarons", "method": {"name": "r²SCAN, by Fröhlich's model and Feynman's solution of it, from the band masses, the Born charges and the vibrations at Γ", "program": "dft", "known_error": "In our tests on six simple semiconductors and halides, the electrons' coupling lay within 20% of the value that follows from measurements in five (listed by Devreese, arXiv:cond-mat/0004497) and was half of it in CuCl (whose measured phonon we took from memory), and holes, edges of d or f bands and compounds of Pb, Bi or Po weren't tested."}, "notes": ["Spin–orbit coupling is left out. Where an edge is made of the levels of Ir or In, other than s levels, it can change that carrier's mass severalfold, and the other values change with the mass.", "Masses are in electron masses, at the polar phonons' energy from each band edge, and α is the Fröhlich coupling. The model leaves out short-range forces, which can trap a carrier whatever its α.", "The remaining notes are on the crystal's structure and ground state.", "In an intermetallic compound, boride, carbide or silicide of a transition metal, the gap in r²SCAN can be too wide as well as too narrow."], "caution": "Some of these results are doubtful; see the notes after them.", "structure": {"cell": {"a": 6.596}, "sites": [["Mg", "4a", 0, 0, 0], ["Zr", "4c", 0.25, 0.25, 0.25], ["Ir", "4b", 0.5, 0.5, 0.5], ["In", "4d", 0.75, 0.75, 0.75]], "relaxed_in": "r²SCAN", "starting_structure": "a calculated one from the Open Quantum Materials Database"}, "values": {"electron_frohlich_coupling": 0.651, "electron_polaron_binding_meV": 15, "electron_polaron_mass_m_e": 1.2, "hole_frohlich_coupling": 0.502, "hole_polaron_binding_meV": 12, "hole_polaron_mass_m_e": 0.75, "mean_longitudinal_polar_phonon_meV": 23}, "ground_state": {"method": "r²SCAN", "program": "dft", "energy_above_hull_meV_per_atom": 28, "magnetic_order": "none"}, "notes_on_the_results": {"notes": ["ε∞ is 18.60 and ε₀ is 35.5, and 1/ε∞ − 1/ε₀, as a mean over directions, is 0.0256. The longitudinal polar modes that screen most lie between 20 and 37 meV.", "Electrons, at X: the conductivity mass is 1.1, and α uses ⟨√m⟩² = 1.1. Summed over the polar modes, α is 0.65, and with a mean phonon of 23 meV the length √(ħ/2mω) is 12.3 Å. The polaron is bound by 15.2 meV, and its mass is 1.2.", "Holes, at L: the conductivity mass is 0.69, and α uses ⟨√m⟩² = 0.65, over 2 bands. Summed over the polar modes, α is 0.50, and with a mean phonon of 23 meV the length √(ħ/2mω) is 15.9 Å. The polaron is bound by 11.7 meV, and its mass is 0.75. By direction and band, the masses run from about 0.30 to 1.0 or more, so one mass stands for them only roughly.", "With so narrow a calculated gap, ε∞ and a light band's mass can be far off, and the polarons' values with them."]}, "run_times": {"this_property": ["r²SCAN DFPT Γ-point phonons, permittivity and Born charges with their ground state (4 atoms, 6×6×6 k-mesh, further k-points of its own for the field's response): 15 s on 4 vCPUs (AMD EPYC).", "r²SCAN single point with band energies, 2 runs (4 atoms, 7×7×7 k-mesh): 4 s (bands at 35 k-points) and 5 s (bands at 56 k-points) on 4 vCPUs (AMD EPYC).", "Together these used 96 vCPU-seconds."]}}